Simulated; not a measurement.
{"formula": "YSiSe3", "space_group": "P2_1/c", "property": "refractive index and optical absorption", "method": {"name": "r²SCAN by independent particles, moved to HSE06's gap, without excitons, local fields, phonons or spin–orbit coupling", "program": "dft", "known_error": "In our tests on 54 crystals with direct gaps over 1.2 eV, it missed the refractive index measured below the gap by 3% on average, while Abbe numbers were about a quarter too high, and absorption near the edge was often only half the measured."}, "notes": ["The onsets share the error of HSE06's gap. In our tests on 150 semiconductors to which it gave 1 to 4 eV, HSE06 missed the measured gap by 0.3 eV on average, and was up to about 1 eV too narrow in ionic ones.", "The remaining notes are on the crystal's structure and ground state.", "The gap in r²SCAN is typically 20 to 30% too narrow, by our tests."], "structure": {"cell": {"a": 6.759, "b": 7.465, "c": 11.584, "beta": 122.96}, "sites": [["Y", "4e", 0.2043, 0.1239, 0.2512], ["Si", "4e", 0.1421, 0.6029, 0.0637], ["Se", "4e", 0.0806, 0.1747, 0.9275], ["Se", "4e", 0.2777, 0.6933, 0.9328], ["Se", "4e", 0.4171, 0.0267, 0.7646]], "relaxed_in": "r²SCAN", "starting_structure": "a calculated one from the Alexandria database"}, "values": {"refractive_index_at_long_wavelengths": 2.68, "electronic_permittivity": 7.18, "refractive_index_at_589_nm": 2.89, "refractive_index_at_589_nm_by_polarisation": {"nearly perpendicular to the bc plane": 2.87, "along b": 2.89, "at 5° from c": 2.91}, "birefringence_at_long_wavelengths": 0.042, "birefringence_at_589_nm": 0.039, "abbe_number": 9.7, "onset_of_direct_absorption_at_1_per_μm_eV": 2.87, "onset_above_band_gap_eV": 0.15, "onset_of_direct_absorption_at_10_per_μm_eV": 3.32, "direct_absorption_at_589_nm_per_μm": 0, "efficiency_of_an_ideal_solar_cell_0.5_μm_thick_by_direct_absorption_percent": 5.7}, "ground_state": {"method": "r²SCAN", "program": "dft", "energy_above_hull_meV_per_atom": 28, "magnetic_order": "none"}, "notes_on_the_results": {"notes": ["Every transition is moved up by 0.48 eV, which makes the least direct gap 2.82 eV, as in HSE06. The band gap in HSE06 is 2.72 eV, and without phonons nothing is absorbed between the two.", "The transition across r²SCAN's least direct gap, at Γ, is weak: its Kane energy 2|p|²/m is 0.83 eV, as a mean over polarisations. The first transition at that point whose mean Kane energy is 1 eV or more lies 0.99 eV higher.", "Some polarisation reaches 1 per μm at 2.82 eV, and at 2.98 eV all of them do, a spread of 0.17 eV. The first polarisation lies at 58° from c and the last along b, 90° apart.", "Up to 10 eV, the mean ε₂, smoothed by 0.1 eV, has a peak of 12 at 5.0 eV.", "Sunlight (AM1.5G) offers 3.8 mA/cm² above the band gap of 2.72 eV, of which a film 500 nm thick on a mirror, with no reflection at its front, absorbs 2.6 by direct transitions. With only the radiative loss of a perfect absorber with that gap, a film's efficiency would be 5.7%."]}, "run_times": {"this_property": ["HSE06 single point with band energies (20 atoms, 24 k-points, bands at 6 k-points): 31 s on 32 vCPUs (AMD EPYC).", "r²SCAN single point with independent-particle optics (20 atoms, 36 k-points, 18-point k-mesh for the optics, 236 bands, k·p interpolation between the k-points): 1.7 min on 4 vCPUs (AMD EPYC).", "r²SCAN single point with independent-particle optics (20 atoms, 36 k-points, 1 k-point for the optics, 55 empty bands): 41 s on 4 vCPUs (AMD EPYC).", "Together these used 26 vCPU-minutes."]}}